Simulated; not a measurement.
{"formula": "YbCu2", "space_group": "Imma", "property": "Bader charges", "method": {"name": "r²SCAN, with Bader's analysis of the density", "program": "our DFT code", "known_error": "In our tests on over 100 crystals, our DFT code's and VASP's mean charges of an element differed by 0.01 e in the median, and by about 0.3 e at most, in perchlorates, where our DFT code's match a calculation with all the electrons."}, "notes": ["A Bader charge is not an oxidation state: in a salt it's usually smaller, and in an alloy it also counts how the atoms share the space.", "Our own script averages the atoms' charges, and gives any maximum of the density on a bond between two like atoms of a non-metal or metalloid to those atoms.", "Electrons between the atoms, as in an electride, count as an atom's unless the density has a maximum there.", "The values leave out spin–orbit coupling.", "The remaining notes are on the crystal's structure and ground state.", "r²SCAN binds trivalent Yb too weakly, by about 0.6 eV for each Yb atom beyond its usual error, and divalent YbCl₂ by 0.4, in our tests against measurement. It also puts Yb's filled 4f levels too high, which narrows the gap of a compound of divalent Yb or closes it."], "caution": "The crystal's structure or ground state is in some doubt; see the notes after the results.", "structure": {"cell": {"a": 4.231, "b": 6.793, "c": 7.244}, "sites": [["Yb", "4e", 0, 0.25, 0.0478], ["Cu", "8h", 0, 0.0585, 0.663]], "relaxed_in": "r²SCAN", "starting_structure": "a measured one from the Crystallography Open Database"}, "values": {"mean_charges_e": {"Yb": 1.34, "Cu": -0.67}, "mean_basin_volumes_Å3": {"Yb": 16.2, "Cu": 17.9}}, "ground_state": {"method": "r²SCAN", "program": "our DFT code", "energy_above_hull_meV_per_atom": 0, "magnetic_order": "none"}, "notes_on_the_results": {"notes": ["The remaining notes are on the crystal's structure and ground state.", "Learned potentials relaxed some other structures of this formula and put them higher, and DFT didn't calculate them, so one may still be lower.", "Spin–orbit coupling takes the ground state's density of states at the Fermi level from 0.57 to 1.22 per eV per atom. So large a change may come from a sharp peak, and is then unreliable."]}, "run_times": {"this_property": ["Our DFT code, r²SCAN single point with Bader charges (6 atoms, 864 k-points): 39 s on 4 vCPUs (AMD EPYC)."]}}